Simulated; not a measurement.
{"formula": "LuMnO3", "space_group": "P6_3cm", "property": "the elastic constants, and the bulk, shear and Young's moduli, in a hybrid", "method": {"name": "small strains in a hybrid, starting from the crystal as relaxed in r²SCANh", "program": "dft", "run_in": "r²SCANh", "as_run": ["The DFT code strained the relaxed crystal in r²SCANh. Its stresses aren't corrected for its coarse k-mesh, since we make no such correction for a magnetic insulator."], "in_general": "The crystal is strained slightly along each independent direction, in the hybrid that relaxed it and its own magnetic order. Each cell's atoms are relaxed on a coarse k-mesh, and r²SCAN's change of stress on a fine one corrects for that, except in a magnetic or correlated insulator, or where a strain nearly closes r²SCAN's gap. The moduli are Hill's means at 0 K. The DFT code relaxes the crystal and each strained cell's atoms, and gives the stresses. Our own scripts combine them and fit the constants."}, "notes": ["The DFT code strained the relaxed crystal in r²SCANh. Its stresses aren't corrected for its coarse k-mesh, since we make no such correction for a magnetic insulator."], "structure": {"cell": {"a": 6.013, "c": 11.352}, "sites": [["Lu", "2a", 0, 0, 0], ["Lu", "4b", "1/3", "2/3", 0.0463], ["Mn", "6c", 0.3336, 0, 0.2764], ["O", "2a", 0, 0, 0.3017], ["O", "4b", "1/3", "2/3", 0.2551], ["O", "6c", 0.3042, 0, 0.1124], ["O", "6c", 0.3621, 0, 0.4399]], "relaxed_in": "r²SCANh", "starting_structure": "a measured one from the Crystallography Open Database"}, "values": {"bulk_modulus_in_GPa": 181, "shear_modulus_in_GPa": 84, "Young's_modulus_in_GPa": 218}, "notes_on_the_results": {"notes": ["Elastic constants in GPa (atoms relaxed under strains of about 1%, x along a and y in the plane of a and b, averaged over magnetic domains): C₁₁ = 248, C₁₂ = 128, C₁₃ = 135, C₃₃ = 371, C₄₄ = 110.", "A polycrystal, by Hill's mean: bulk modulus 181 GPa, shear modulus 83.6 GPa, Young's modulus 218 GPa, Poisson's ratio 0.30."], "on_the_method": {"caveats": ["Its ground state is ferrimagnetic by opposed spins, unequal in size or number, on sites that are all alike in the starting structure."]}}, "run_times": {"this_calculation": ["r²SCANh relaxation in a fixed cell for the elastic constants, 7 runs (30 atoms, 18 k-points, spin-polarised): from 90 s (3 steps) to 4.8 min (5 steps) on 32 vCPUs, summing to 22 min."]}}